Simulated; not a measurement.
{"formula": "La3Al4Sn2", "space_group": "C2/m", "property": "Bader charges", "method": {"name": "r²SCAN, with Bader's analysis of the density", "program": "our DFT code", "known_error": "In our tests on over 100 crystals, our DFT code's and VASP's mean charges of an element differed by 0.01 e in the median, and by about 0.3 e at most, in perchlorates, where our DFT code's match a calculation with all the electrons."}, "notes": ["A Bader charge is not an oxidation state: in a salt it's usually smaller, and in an alloy it also counts how the atoms share the space.", "Our own script averages the atoms' charges, and gives any maximum of the density on a bond between two like atoms of a non-metal or metalloid to those atoms.", "Electrons between the atoms, as in an electride, count as an atom's unless the density has a maximum there.", "The values leave out spin–orbit coupling."], "caution": "Some of these results are doubtful; see the notes after them.", "values": {"mean_charges_e": {"La": 1.36, "Al": null, "Sn": -2.03}, "mean_basin_volumes_Å3": {"La": 25.2, "Al": 19.2, "Sn": 38.5}, "electrons_outside_the_atoms_per_formula_unit": null}, "structure": {"cell": {"a": 11.936, "b": 4.511, "c": 9.021, "beta": 101.36}, "sites": [["La", "2a", 0, 0, 0], ["La", "4i", 0.335, 0, 0.3305], ["Al", "4i", 0.0445, 0, 0.3855], ["Al", "4i", 0.2699, 0, 0.9472], ["Sn", "4i", 0.3837, 0, 0.72]], "relaxed_in": "r²SCAN", "starting_structure": "a calculated one from the Alexandria database"}, "ground_state": {"method": "r²SCAN", "program": "our DFT code", "energy_above_hull_meV_per_atom": 0, "magnetic_order": "none"}, "notes_on_the_results": {"notes": ["The density has maxima away from the nuclei, whose 1.39 electrons per formula unit belong to no atom.", "Some are so faint that a small change of the density could remove them. Al has +0.34 e with them and about −0.01 without, so its charge is not settled.", "The basins leave out 4% of the cell, where the density is under 0.001 electrons per bohr³ or belongs to no atom."]}, "run_times": {"this_property": ["Our DFT code, r²SCAN single point with Bader charges (9 atoms, 432 k-points): 17 s on 16 vCPUs (AMD EPYC)."]}}